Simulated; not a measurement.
{"material": "amorphous Sb₃₃Ge₃₂Te₃₅", "nominal_atomic_percent": {"Ge": 32.0, "Sb": 33.0, "Te": 35.0}, "how_its_cells_were_made": "A learned potential (a NEP) cooled 6 melts of about 100 atoms (starting temperature 1200 K) at 0.7 K/ps, under 0.3 GPa, and another, PET-MAD, annealed them. VASP, in r²SCAN+rVV10 without spin, then relaxed each glass's atoms and volume at 0 K. The melts were cooled under a load, which was chosen to bring six trial glasses near their measured densities. So fast a quench leaves more disorder than a real glass has, and the composition may really crystallise or unmix.", "cell": "Number 3 of 6. One cell's values scatter about the glass's.", "atoms_in_the_cell": {"Ge": 31, "Sb": 32, "Te": 34}, "structure": {"method": "A learned potential's quench, last relaxed in r²SCAN+rVV10 by our DFT code.", "cubic_cell_side_angstrom": 14.484, "positions_angstrom": {"Ge": [[11.64, 9.67, 8.36], [10.82, 9.13, 6.11], [0.41, 2.44, 4.73], [11.6, 8.88, 2.9], [5.75, 11.85, 13.67], [14.02, 10.45, 7.86], [8.09, 5.91, 10.08], [4.97, 3.91, 4.08], [5.97, 8.93, 8.29], [6.34, 7.64, 10.43], [8.74, 0.93, 12.67], [12.91, 1.93, 8.4], [0.84, 11.28, 13.3], [3.55, 8.13, 8.19], [1.08, 8.72, 8.9], [0.27, 1.5, 10.11], [11.81, 7.51, 9.57], [2.36, 2.66, 1.44], [7.03, 11.16, 7.96], [3.32, 6.83, 6.05], [10.83, 7.44, 11.84], [11.69, 11.22, 5.12], [14.18, 13.75, 5.76], [7.12, 12.52, 1.37], [13.97, 5.78, 14.37], [2.52, 12.6, 11.93], [4.71, 5.76, 2.38], [8.47, 9.16, 5.48], [5.77, 0.63, 10.35], [12.74, 14.03, 7.71], [14.13, 11.28, 5.53]], "Sb": [[9.18, 2.94, 7.83], [1.25, 4.4, 3.12], [12.65, 8.01, 13.7], [11.13, 12.72, 3.02], [13.23, 12.19, 0.8], [7.65, 11.68, 5.43], [13.61, 12.35, 9.65], [3.08, 8.31, 12.74], [9.71, 11.53, 9.07], [7.54, 9.66, 13.98], [12.32, 0.47, 0.27], [11.11, 3.17, 9.98], [8.83, 5.24, 3.4], [7.07, 7.13, 6.53], [9.16, 9.59, 11.64], [0.96, 5.32, 11.29], [3.66, 13.48, 4.58], [13.23, 0.65, 3.65], [13.0, 5.22, 2.33], [9.95, 13.41, 14.12], [14.17, 6.37, 8.84], [1.39, 9.87, 4.01], [10.5, 13.07, 6.73], [10.4, 0.46, 10.55], [1.3, 0.66, 0.01], [9.11, 0.14, 4.13], [11.02, 2.23, 4.61], [9.39, 10.98, 1.54], [4.93, 12.81, 8.41], [2.04, 6.5, 0.5], [10.77, 3.38, 1.99], [6.69, 3.97, 8.91]], "Te": [[5.98, 7.48, 13.07], [13.52, 3.83, 12.71], [7.39, 3.22, 4.91], [1.66, 13.71, 9.6], [9.85, 6.38, 8.17], [5.69, 0.14, 6.19], [3.23, 11.37, 6.6], [3.33, 4.19, 14.02], [4.22, 10.93, 10.86], [7.27, 13.3, 11.77], [5.64, 11.51, 3.38], [4.39, 1.66, 2.79], [9.41, 5.26, 12.25], [10.56, 7.32, 0.96], [6.56, 2.94, 11.53], [7.04, 5.1, 1.25], [2.27, 3.1, 10.1], [4.15, 6.2, 9.9], [0.89, 7.41, 5.28], [14.19, 9.18, 1.82], [0.39, 9.24, 11.5], [1.81, 0.79, 6.26], [5.19, 7.7, 4.37], [3.77, 0.01, 13.3], [3.59, 4.24, 6.35], [2.98, 10.36, 0.22], [8.0, 0.44, 8.58], [8.23, 8.6, 2.97], [7.95, 0.56, 1.56], [13.05, 0.24, 11.98], [11.85, 7.07, 4.93], [13.66, 3.74, 6.64], [1.15, 13.14, 2.03], [11.27, 11.33, 12.37]]}}, "density": {"method": "The volume that VASP's r²SCAN+rVV10 gave after the learned potential's quench.", "known_error": "It was about 4% under the measured density in 32 chalcogenide glasses and films.", "g_per_cm3": 5.73}, "thermal_conductivity": {"method": "Calculated by the harmonic theory of Allen and Feldman, in r²SCAN+rVV10 without spin, by our plane-wave PAW DFT code. That relaxed the cell's atoms again at its volume, to 0.003 eV/Å, and found its force constants by perturbation theory, at 300 eV and Γ. They were interpolated to 4×4×4 wavevectors. The long-ranged forces of the Born charges are left out in this cell, where the filled and empty levels at that k-point, which may be a defect's, lie within 0.5 eV, and the levels there are smeared by 0.05 eV. A mode's diffusivity sums its couplings to the others by the heat flux, and we gave that sum's delta function a Gaussian's standard deviation of 0.33 meV, which is four spacings of the lower half of the modes. The modes have Bose–Einstein statistics, and the structure is frozen at every temperature. Anharmonicity, the long free paths of sound waves, any electrons' heat and a film's interfaces are left out.", "known_error": "It usually reads low, and it failed its check on changes. For about 35 chalcogenide glasses and films at room temperature, it gave a median of about 0.75 of the measured value, and 0.6 to 1.15 for eight in ten. Most bulk selenides read about 0.7, as did Ge₂Sb₂Te₅, the best-measured film, while one laboratory's films and two Te-rich glasses mostly read high. It followed the changes among bulk Ge–Ga–Se glasses, but among like tellurides it did worse than assuming none. Other temperatures are unchecked, and many such glasses soften or crystallise below 600 K.", "at_300_k_w_per_m_k": 0.158, "along_x_y_and_z_at_300_k_w_per_m_k": [0.169, 0.139, 0.166], "by_temperature_w_per_m_k": {"100 K": 0.148, "150 K": 0.154, "200 K": 0.156, "250 K": 0.158, "300 K": 0.158, "400 K": 0.159, "500 K": 0.159, "600 K": 0.159}}, "run_times": ["r²SCAN+rVV10 relaxation, perturbation theory and Allen–Feldman sums in our DFT code (97 atoms): 957 s on 16 vCPUs (AMD EPYC)."]}